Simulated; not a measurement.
{"formula": "C14H12Cl2Cu2N6", "space_group": "C2/c", "property": "electric field gradients and quadrupole couplings", "method": {"name": "r²SCAN+rVV10", "program": "dft", "known_error": "In our tests on 74 crystals, 83 quadrupole couplings of various elements lay typically 10% from the measured ones, and within 25% four times in five, though small ones can be far off."}, "notes": ["The gradients are for atoms at rest. Vzz is the tensor's principal value of largest size. A coupling is the size of eQVzz/h, for the isotope's tabulated quadrupole moment Q (Stone, IAEA, INDC(NDS)-0833, 2021). A site's number counts its element's sites in the structure's order.", "Our tests had no ²H, and no ¹⁴N in a molecule. Where water or a CH₃, NH₃ or NH₄ group turns, a measured coupling is an average, and can be far smaller.", "The remaining notes are on the crystal's structure and ground state.", "r²SCAN binds monovalent Cu in halides too weakly against divalent Cu and the metal, by 0.3 to 0.5 eV for each Cu atom in our tests against measurement. So it makes the real CuCl, CuBr and CuI unstable, and halides with less Cu too stable.", "r²SCAN+rVV10 puts Cu's and Ag's filled d levels too high, so such a compound's gap is typically 0.6 to 1.1 eV too narrow, and can close."], "caution": "Some of these results are doubtful; see the notes after them.", "values": {"sites": {"Cu": {"Vzz_1e21_V_per_m2": 6.63, "asymmetry": 0.3, "Vzz_axis": "at 85° to its shortest bond (to N)", "isotope": "63Cu", "quadrupole_coupling_size_MHz": 35.3, "highest_NQR_line_MHz": 17.9}, "C1": {"Vzz_1e21_V_per_m2": 3.12, "asymmetry": 0.05}, "C2": {"Vzz_1e21_V_per_m2": -2.74, "asymmetry": 0.01}, "C3": {"Vzz_1e21_V_per_m2": -2.19, "asymmetry": 0.29}, "C4": {"Vzz_1e21_V_per_m2": 2.26, "asymmetry": 0.59}, "C5": {"Vzz_1e21_V_per_m2": 2.86, "asymmetry": 0.08}, "C6": {"Vzz_1e21_V_per_m2": 2.71, "asymmetry": 0.33}, "C7": {"Vzz_1e21_V_per_m2": 3.54, "asymmetry": 0.47}, "N1": {"Vzz_1e21_V_per_m2": 7.45, "asymmetry": 0.62, "isotope": "14N", "quadrupole_coupling_size_MHz": 3.68, "highest_NQR_line_MHz": 3.33}, "N2": {"Vzz_1e21_V_per_m2": -6.56, "asymmetry": 0.85, "isotope": "14N", "quadrupole_coupling_size_MHz": 3.24, "highest_NQR_line_MHz": 3.12}, "N3": {"Vzz_1e21_V_per_m2": -7.68, "asymmetry": 0.53, "isotope": "14N", "quadrupole_coupling_size_MHz": 3.8, "highest_NQR_line_MHz": 3.35}, "H1": {"Vzz_1e21_V_per_m2": 2.95, "asymmetry": 0.07, "isotope": "2H", "quadrupole_coupling_size_MHz": 0.204, "highest_NQR_line_MHz": 0.157}, "H2": {"Vzz_1e21_V_per_m2": 2.76, "asymmetry": 0.09, "isotope": "2H", "quadrupole_coupling_size_MHz": 0.191, "highest_NQR_line_MHz": 0.148}, "H3": {"Vzz_1e21_V_per_m2": 2.85, "asymmetry": 0.05, "isotope": "2H", "quadrupole_coupling_size_MHz": 0.197, "highest_NQR_line_MHz": 0.15}, "H4": {"Vzz_1e21_V_per_m2": 2.83, "asymmetry": 0.05, "isotope": "2H", "quadrupole_coupling_size_MHz": 0.196, "highest_NQR_line_MHz": 0.149}, "H5": {"Vzz_1e21_V_per_m2": 2.65, "asymmetry": 0.08, "isotope": "2H", "quadrupole_coupling_size_MHz": 0.183, "highest_NQR_line_MHz": 0.141}, "H6": {"Vzz_1e21_V_per_m2": 2.56, "asymmetry": 0.08, "isotope": "2H", "quadrupole_coupling_size_MHz": 0.177, "highest_NQR_line_MHz": 0.136}, "Cl": {"Vzz_1e21_V_per_m2": -6.55, "asymmetry": 0.1, "isotope": "35Cl", "quadrupole_coupling_size_MHz": 12.9, "highest_NQR_line_MHz": 6.48}}}, "structure": {"cell": {"a": 7.28, "b": 14.938, "c": 13.283, "beta": 98.99}, "sites": [["Cu", "8f", 0.0239, 0.0173, 0.3688], ["C", "8f", 0.0086, 0.384, 0.4599], ["C", "8f", 0.0199, 0.2469, 0.9579], ["C", "8f", 0.0287, 0.2012, 0.4577], ["C", "8f", 0.0336, 0.3401, 0.955], ["C", "8f", 0.066, 0.339, 0.3771], ["C", "8f", 0.0763, 0.2469, 0.374], ["C", "8f", 0.0895, 0.1877, 0.7892], ["N", "8f", 0.0203, 0.0995, 0.9325], ["N", "8f", 0.0238, 0.1113, 0.4762], ["N", "8f", 0.0477, 0.1807, 0.8916], ["H", "8f", 0.0025, 0.456, 0.0457], ["H", "8f", 0.0737, 0.3758, 0.8907], ["H", "8f", 0.1024, 0.3797, 0.3157], ["H", "8f", 0.1203, 0.2097, 0.3121], ["H", "8f", 0.1685, 0.2494, 0.7846], ["H", "8f", 0.175, 0.13, 0.7764], ["Cl", "8f", 0.2387, 0.0441, 0.2567]], "relaxed_in": "r²SCAN+rVV10", "starting_structure": "a measured one from the Crystallography Open Database"}, "ground_state": {"method": "r²SCAN+rVV10", "program": "dft", "energy_above_hull_meV_per_atom": 267, "magnetic_order": "none"}, "notes_on_the_results": {"notes": ["By Löwdin's projections, Cu's d orbitals hold 9.75 electrons, and dxy + dx²−y² − (dxz + dyz)/2 − dz² is +0.03, with z along the axis of Vzz. These counts move charge from anions to cations, so they compare only between sites with like neighbours, and to about 0.03 electron. A positive imbalance makes Vzz more positive, but uneven p orbitals, which aren't counted, often outweigh it.", "Where the asymmetry is near 1, Vzz's sign and axis say little.", "The remaining notes are on the crystal's structure and ground state.", "Its volume ends 6% smaller than in the measured structure from which it began. The calculation leaves out thermal and zero-point expansion."]}, "run_times": {"this_property": ["r²SCAN+rVV10 single point with electric field gradients (72 atoms, 60 k-points): 33 s on 16 vCPUs (AMD EPYC).", "r²SCAN+rVV10 single point (72 atoms, 60 k-points): 46 s on 16 vCPUs (AMD EPYC).", "Together these used 21 vCPU-minutes."]}}